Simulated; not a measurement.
{"formula": "Sr2CaTeO6", "space_group": "P2_1/c", "property": "Bader charges", "method": {"name": "r²SCAN, with Bader's analysis of the density", "program": "our DFT code", "known_error": "In our tests on over 100 crystals, our DFT code's and VASP's mean charges of an element differed by 0.01 e in the median, and by about 0.3 e at most, in perchlorates, where our DFT code's match a calculation with all the electrons."}, "notes": ["A Bader charge is not an oxidation state: in a salt it's usually smaller, and in an alloy it also counts how the atoms share the space.", "Our own script averages the atoms' charges, and gives any maximum of the density on a bond between two like atoms of a non-metal or metalloid to those atoms.", "The values leave out spin–orbit coupling.", "The remaining notes are on the crystal's structure and ground state.", "The gap in r²SCAN is typically 20 to 30% too narrow, by our tests."], "values": {"mean_charges_e": {"Sr": 1.63, "Ca": 1.58, "Te": 3.43, "O": -1.38}, "mean_basin_volumes_Å3": {"Sr": 16.7, "Ca": 11.0, "Te": 8.3, "O": 14.5}}, "structure": {"cell": {"a": 5.794, "b": 5.858, "c": 10.038, "beta": 125.04}, "sites": [["Sr", "4e", 0.2579, 0.0366, 0.7498], ["Ca", "2a", 0, 0, 0], ["Te", "2d", 0.5, 0, 0.5], ["O", "4e", 0.1958, 0.0227, 0.2723], ["O", "4e", 0.2725, 0.6921, 0.0379], ["O", "4e", 0.3557, 0.2338, 0.0434]], "relaxed_in": "r²SCAN", "starting_structure": "a measured one from the Crystallography Open Database"}, "ground_state": {"method": "r²SCAN", "program": "our DFT code", "energy_above_hull_meV_per_atom": 0, "magnetic_order": "none"}, "run_times": {"this_property": ["Our DFT code, r²SCAN single point with Bader charges (20 atoms, 150 k-points): 13 s on 16 vCPUs (AMD EPYC)."]}}